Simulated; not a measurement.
{"formula": "PdTe", "space_group": "Fm-3m", "property": "relaxed structure and formation energy", "method": {"name": "r²SCAN", "program": "dft", "known_error": "On compounds other than oxides and halides in our tests, it missed measured formation enthalpies by 0.06 eV per atom and volumes by 1.6% on average. Its competing phases and elements may have used any of our builds. Put on one zero, their energies agreed within 0.13 meV per atom in nine of ten, but about one magnetic run in fifty ended in another state."}, "notes": ["A learned potential took the relaxation's first steps, and DFT finished it. No distortion of lower symmetry was looked for, except any that an order of spins or orbitals brings, so the crystal may be unstable against one.", "The values with spin–orbit coupling rest on a further run, with no atom moved. All the others leave it out.", "The hull is built from a list of measured and predicted phases of these elements, in the same method. Most of those were relaxed by a learned potential and then loosely by DFT, which in a few left the potential's cell as it was.", "In our tests the cohesive energies of 22 transition metals missed by 0.4 eV per atom on average, and a compound carries its elements' errors in proportion.", "The states at the Fermi level are averaged over about 0.1 eV.", "The formation energy is relative to fcc Pd (ferromagnetic in r²SCAN, unlike the real metal; the moments lower that metal by about 10 meV per Pd atom) and trigonal Te."], "values": {"formation_energy_eV_per_atom": -0.287, "energy_above_hull_meV_per_atom": 87, "cohesive_energy_eV_per_atom": 3.47, "band_gap_eV": 0.0, "states_at_fermi_level_per_eV_per_atom": 0.56, "unenhanced_sommerfeld_coefficient_mJ_per_K2_per_mol_of_atoms": 1.32, "density_g_per_cm3": 9.0, "volume_Å3_per_atom": 21.59, "magnetic_order": "none", "formation_energy_with_spin_orbit_eV_per_atom": -0.277, "band_gap_with_spin_orbit_eV": 0.0, "states_at_fermi_level_with_spin_orbit_per_eV_per_atom": 0.59, "dimensions_of_bonding": 3, "is_polar": false, "nearest_neighbours_Å": {"Pd–Te": 2.78}, "neighbours": {"Pd": "6 Te at 2.78 Å [PdTe₆ octahedron]", "Te": "6 Pd at 2.78 Å"}, "shortest_distances_of_other_pairs_Å": {"Pd–Pd": 3.94}, "lowest_mixture_of_other_formulas": [{"formula": "Pd3Te2", "space_group": "R32", "share_of_atoms": 0.625, "formation_energy_eV_per_atom": -0.398, "structure_is_from": "OQMD"}, {"formula": "PdTe2", "space_group": "P-3m1", "share_of_atoms": 0.375, "formation_energy_eV_per_atom": -0.334, "structure_is_from": "the Materials Project"}], "energy_above_that_mixture_meV_per_atom": 87}, "measured": ["Measured on PdTe (P63/mmc): Sommerfeld coefficient 3.15 mJ/(K² mol of atoms) (below 10 K, from the heat capacity, on a polycrystal).", "Measured on PdTe (NiAs type, P63/mmc): band gap 0 eV (a metal, no gap).", "Measured on PdTe (P63/mmc): cohesive energy 626 kJ/mol, or 3.24 eV per atom (heats of formation).", "Measured on PdTe (P63/mmc): cohesive energy 3.24 eV per atom (heats of formation).", "Measured on PdTe (P63/mmc): cohesive energy 626 kJ/mol (heats of formation).", "Measured on PdTe (kotulskite, nickeline type, P63/mmc): density 9.18 g/cm³.", "Measured on PdTe (P63/mmc): formation enthalpy -39 kJ/mol, or -0.2 eV/atom (298 K).", "Measured on PdTe (P63/mmc): formation enthalpy -9 kcal/mol (298 K).", "Measured on PdTe (P63/mmc): formation enthalpy -39 kJ/mol (298 K).", "Measured on TePd (P63/mmc): volume 21.17 Å³/atom (diffraction)."], "structure": {"cell": {"a": 5.569}, "sites": [["Pd", "4a", 0, 0, 0], ["Te", "4b", 0.5, 0.5, 0.5]], "relaxed_in": "r²SCAN", "before_relaxation": {"source": "a calculated one from the Open Quantum Materials Database", "space_group": "Fm-3m", "cell": {"a": 5.585}, "sites": [["Pd", "4a", 0, 0, 0], ["Te", "4b", 0.5, 0.5, 0.5]]}}, "notes_on_the_results": {"notes": ["Through its 6 Te, Pd shares edges with 12 Pd, and corners with 6 Pd (Pd–Te–Pd 180°).", "Another structure of this formula, a measured one (COD 1538227) in space group P6_3/mmc, lies 64 meV per atom below the crystal. That structure has a formation energy of −0.351 eV per atom and 21.8 Å³ per atom, and is listed with 4 atoms in its primitive cell. On its own mesh of k-points, that structure's gap is zero in r²SCAN.", "No lower state came from starting with parallel spins."]}, "run_times": {"relaxation_and_ground_state": ["The learned potential PET-MAD, first guess at the structure, which DFT may not use (2 atoms): 19 s on 4 vCPUs (AMD EPYC).", "r²SCAN single point, 4 runs (2 atoms): from 6 s (6×6×6 k-mesh, spin-polarised) to 7 s (11×11×11 k-mesh, spin-polarised, light settings) on 4 vCPUs (Intel Xeon), summing to 26 s.", "r²SCAN relaxation, 2 runs (2 atoms, 5 steps): 13 s (2,000 k-points) and 15 s (17×17×17 k-mesh) on 4 vCPUs (Intel Xeon).", "r²SCAN single point with band energies (2 atoms, 1,024 k-points, bands at 177 k-points): 8 s on 4 vCPUs (Intel Xeon).", "r²SCAN single point with density of states (2 atoms, 15×15×15 k-mesh): 10 s on 4 vCPUs (Intel Xeon).", "r²SCAN+SOC single point with density of states (2 atoms, 15×15×15 k-mesh): 17 s on 4 vCPUs (Intel Xeon).", "Together these used 7.2 vCPU-minutes."]}}